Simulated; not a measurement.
{"formula": "Zr2CoBi", "space_group": "P2_1/m", "property": "plasma frequency and Fermi velocity", "method": {"name": "r²SCAN", "program": "The DFT code and BoltzTraP2 26.3.1", "known_error": "In our tests on 28 metals, its plasma frequencies missed the measured ones by 13% in the median and were mostly too high, most of all in the magnets Fe and FeSn, at 1.7 and 2.6 times the measured."}, "notes": ["BoltzTraP2 interpolated the bands from 6962 irreducible k-points. The sums over the Fermi surface are at 300 K, without spin–orbit coupling. The plasma frequency is Drude's, unscreened. All electrons are taken to have one mean free path λ, which isn't calculated. Correlations that make electrons heavier are left out.", "These are the figures of the magnetic order that is given, and can change much with that order.", "The remaining notes are on the crystal's structure and ground state.", "r²SCAN puts the magnetic metals Cr, Fe and Co too low in energy beside many of their compounds, so one that has been made can seem unstable, most of all where that element is among its competing phases.", "A non-collinear magnetic order, of which none was calculated, may be lower."], "caution": "The crystal's structure or ground state is in some doubt; see the notes after the results.", "structure": {"cell": {"a": 5.82, "b": 3.831, "c": 7.867, "beta": 107.05}, "sites": [["Zr", "2e", 0.1572, 0.25, 0.4009], ["Zr", "2e", 0.7694, 0.25, 0.9509], ["Co", "2e", 0.1014, 0.25, 0.7904], ["Bi", "2e", 0.6081, 0.25, 0.2888]], "relaxed_in": "r²SCAN", "starting_structure": "a calculated one from the Alexandria database"}, "values": {"plasma_frequency_eV": 1.92, "rms_fermi_velocity_1e5_m_per_s": 2.28, "resistivity_times_mean_free_path_1e-16_ohm_m2": 32.6, "lowest_plasma_frequency_eV": 1.64, "highest_plasma_frequency_eV": 2.12, "resistivity_times_mean_free_path_along_best_axis_1e-16_ohm_m2": 27.0, "resistivity_times_mean_free_path_along_worst_axis_1e-16_ohm_m2": 42.8}, "ground_state": {"method": "r²SCAN", "program": "dft", "energy_above_hull_meV_per_atom": 74, "magnetic_order": "antiferromagnetic"}, "notes_on_the_results": {"notes": ["The plasma frequency is 2.12 eV at 17° from [101], 1.98 along b and 1.64 along [10−1], with a root mean square of 1.92. On their own k-mesh, these sums have 0.57 states per eV and atom at the Fermi level.", "The resistivity times λ is 27.0 × 10⁻¹⁶ Ω m² at 23° from the normal to the bc plane, 31.7 along b and 42.8 at 8° from [10−1], with a harmonic mean of 32.6.", "The remaining notes are on the crystal's structure and ground state.", "Only some starts reach its moments, and DFT often gives such a metal moments that the real one lacks, so this one's may not be real."]}, "run_times": {"this_property": ["r²SCAN single point with band energies, 27 runs (16 atoms, 294 k-points, spin-polarised): from 97 s (bands at 422 k-points) to 3.9 min (bands at 497 k-points) on 16 vCPUs (AMD EPYC), summing to 61 min.", "BoltzTraP2, band interpolation and Boltzmann transport, 4 runs (16 atoms, 14 bands): from 5 s (106 irreducible k-points) to 34 s (2,395 irreducible k-points) on 4 vCPUs (AMD EPYC), summing to 50 s.", "BoltzTraP2, band interpolation and Boltzmann transport (16 atoms, 14 bands, 6,962 irreducible k-points): 1.7 min on 32 vCPUs (Intel Xeon).", "Together these used 17 vCPU-hours."]}}